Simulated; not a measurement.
{"formula": "Y2Zn2Si3", "space_group": "Cmcm", "property": "plasma frequency and Fermi velocity", "method": {"name": "r²SCAN", "program": "The DFT code and BoltzTraP2 26.3.1", "known_error": "In our tests on 28 metals, its plasma frequencies missed the measured ones by 13% in the median and were mostly too high, most of all in the magnets Fe and FeSn, at 1.7 and 2.6 times the measured."}, "notes": ["BoltzTraP2 interpolated the bands from 7553 irreducible k-points. The sums over the Fermi surface are at 300 K, without spin–orbit coupling. The plasma frequency is Drude's, unscreened. All electrons are taken to have one mean free path λ, which isn't calculated. Correlations that make electrons heavier are left out."], "structure": {"cell": {"a": 4.084, "b": 18.394, "c": 6.799}, "sites": [["Y", "4c", 0, 0.0485, 0.25], ["Y", "4c", 0, 0.843, 0.25], ["Zn", "8f", 0, 0.323, 0.5665], ["Si", "4c", 0, 0.2183, 0.25], ["Si", "8f", 0, 0.4424, 0.0771]], "relaxed_in": "r²SCAN", "starting_structure": "a calculated one from the Alexandria database"}, "values": {"plasma_frequency_eV": 2.16, "rms_fermi_velocity_1e5_m_per_s": 4.72, "resistivity_times_mean_free_path_1e-16_ohm_m2": 53.6, "lowest_plasma_frequency_eV": 1.9, "highest_plasma_frequency_eV": 2.37, "resistivity_times_mean_free_path_along_best_axis_1e-16_ohm_m2": 44.2, "resistivity_times_mean_free_path_along_worst_axis_1e-16_ohm_m2": 69.4}, "ground_state": {"method": "r²SCAN", "program": "dft", "energy_above_hull_meV_per_atom": 96, "magnetic_order": "none"}, "notes_on_the_results": {"notes": ["The plasma frequency is 2.37 eV along c, 2.17 along b and 1.90 along a, with a root mean square of 2.16. On their own k-mesh, these sums have 0.15 states per eV and atom at the Fermi level.", "The resistivity times λ is 44.2 × 10⁻¹⁶ Ω m² along c, 52.8 along b and 69.4 along a, with a harmonic mean of 53.6."]}, "run_times": {"this_property": ["r²SCAN single point with band energies, 15 runs (14 atoms, 200 k-points): from 9 s (bands at 71 k-points) to 52 s (bands at 1,888 k-points) on 16 vCPUs (AMD EPYC), summing to 7.1 min.", "BoltzTraP2, band interpolation and Boltzmann transport, 5 runs (14 atoms, 7 bands): from 3 s (71 irreducible k-points) to 42 s (2,670 irreducible k-points) on 4 vCPUs (AMD EPYC), summing to 63 s.", "BoltzTraP2, band interpolation and Boltzmann transport (14 atoms, 7 bands, 7,553 irreducible k-points): 3.8 min on 32 vCPUs (AMD EPYC).", "Together these used 4.0 vCPU-hours."]}}